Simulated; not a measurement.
{"formula": "Nb2PtGa", "space_group": "Pmmm", "property": "orbital make-up of the electronic states", "method": {"name": "r²SCAN, with Löwdin's projections of the states", "program": "our DFT code", "known_error": "In our tests on 61 crystals, our DFT code and VASP agreed within 0.05 eV on a centre and 1 point on a share nine times in ten, but another choice of orbitals often changes a share by 10 to 60% of itself, and typically moves a centre by 0.1 eV, or by 0.3 for an early metal's d and 0.7 for a metal's p."}, "notes": ["Our DFT code projects the states on free atoms' orbitals, made orthogonal by Löwdin's method, and our own script averages over energy, so counts and shares are approximate.", "A shell's centre is the mean energy of the middle 80% of its filled states, over all its element's atoms, and its marks are the means around their 10% and 90% points. Its count includes its share of the bonds, so a formally empty shell has one too.", "Energies are from the Fermi level, and states are counted down to −12 eV, or −17 for Nb 4d, Ga 4s and Ga 4p. A shell may have gaps between its marks, so its centre is a mean and needn't be a level. Weight in a distant band can pull a mark far out, and the centre too.", "Densities of states are of both spins, and are converged to about 5%, except beside narrow peaks and in dips. Those at the Fermi level are averaged over about 0.1 eV, so beside a steep edge they take in its tail.", "The rest of the states lies in shells that aren't named, such as most elements' outer s, or in no orbital, as between the atoms. Most metals' empty p shells aren't projected on, so their neighbours' counts and shares take in part of that weight.", "These states are calculated without spin–orbit coupling, which would split Pt 5d."], "values": {"filled_shells": {"Nb 4d": {"electrons_per_atom": 4.3, "centre_eV": -2.45, "lower_mark_eV": -5.7, "upper_mark_eV": -0.5}, "Pt 5d": {"electrons_per_atom": 8.8, "centre_eV": -4.19, "lower_mark_eV": -5.6, "upper_mark_eV": -2.1}, "Ga 4s": {"electrons_per_atom": 1.0, "centre_eV": -7.27, "lower_mark_eV": -9.3, "upper_mark_eV": -2.6}, "Ga 4p": {"electrons_per_atom": 2.3, "centre_eV": -3.49, "lower_mark_eV": -7.0, "upper_mark_eV": -0.9}}, "states_at_the_fermi_level_per_eV_per_atom": 0.66, "mean_states_per_eV_per_atom_in_ranges_from_the_fermi_level": {"−1.5 to 0 eV": 0.71, "−0.3 to 0 eV": 0.66, "0 to 0.3 eV": 0.8, "0 to 1.5 eV": 0.52}, "shares_at_the_fermi_level_percent": {"Nb 4d": 64, "Pt 5d": 16, "Ga 4p": 9, "Ga 4s": 3, "the rest": 8}, "states_at_the_fermi_level_per_eV_per_atom_of_its_element": {"Nb 4d": 0.84, "Pt 5d": 0.43, "Ga 4s": 0.075, "Ga 4p": 0.23}}, "structure": {"cell": {"a": 2.825, "b": 4.129, "c": 5.563}, "sites": [["Nb", "2q", 0, 0, 0.2532], ["Pt", "1f", 0.5, 0.5, 0], ["Ga", "1h", 0.5, 0.5, 0.5]], "relaxed_in": "r²SCAN", "starting_structure": "a calculated one from the Alexandria database"}, "ground_state": {"method": "r²SCAN", "program": "our DFT code", "energy_above_hull_meV_per_atom": 81, "magnetic_order": "none"}, "repeats": [{"of": "the analysis of the shells", "report": ["Our own script projected VASP's r²SCAN states of our DFT code's structure on free atoms' orbitals, made orthogonal by Löwdin's method, so counts and shares are approximate.", "Filled states per atom, of the shells that this analysis covers, with their centre, and in brackets their mean energies around the 10% and the 90% mark: Nb 4d, 4.3 electrons at −2.45 eV (−5.68 to −0.50); Pt 5d, 8.8 electrons at −4.18 eV (−5.59 to −2.13); Ga 4s, 1.0 electrons at −7.25 eV (−9.28 to −2.51); Ga 4p, 2.3 electrons at −3.47 eV (−6.98 to −0.92).", "Energies are from the Fermi level, and states are counted down to −12 eV, or −17 for Nb 4d, Ga 4s and Ga 4p. A shell may have gaps between its marks, and a little weight in a distant band can pull either one far out."]}, {"of": "the analysis of the Fermi level", "report": ["Our own script projected VASP's r²SCAN states of our DFT code's structure on free atoms' orbitals, made orthogonal by Löwdin's method, so counts and shares are approximate.", "States at the Fermi level, per eV and per atom of each element: Nb 4d 0.835, Pt 5d 0.430, Ga 4s 0.076 and Ga 4p 0.230. So the states there are 64% Nb 4d, 16% Pt 5d, 3% Ga 4s, 9% Ga 4p and 8% in other orbitals.", "All the states, of both spins, per eV and atom: 0.653 at the Fermi level. Below it they average 0.660 over 0.3 eV and 0.715 over 1.5 eV, and above it 0.802 and 0.522.", "Within 1.5 eV of the Fermi level, and averaged over about 0.1 eV, that density is highest (0.91) at the lower end of that range. It is lowest (0.31) at +1.00 eV."]}], "notes_on_the_results": {"notes": ["Within 1.5 eV of the Fermi level the density of states, per eV and atom and averaged over about 0.1 eV, is highest (0.91) at the lower end of that range. Within 1.5 eV of the Fermi level it is lowest (0.32) at +1.00 eV."]}, "run_times": {"this_property": ["Our DFT code, r²SCAN single point with density of states (4 atoms, 819 k-points, 4,416-point k-mesh for the density of states): 53 s on 4 vCPUs (Intel Xeon)."]}}